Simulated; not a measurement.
{"formula": "NbRu2Ir", "space_group": "P4/mmm", "property": "plasma frequency and Fermi velocity", "method": {"name": "r²SCAN", "program": "The DFT code and BoltzTraP2 26.3.1", "known_error": "In our tests on 28 metals, its plasma frequencies missed the measured ones by 13% in the median and were mostly too high, most of all in the magnets Fe and FeSn, at 1.7 and 2.6 times the measured."}, "notes": ["BoltzTraP2 interpolated the bands from 765 irreducible k-points. The sums over the Fermi surface are at 300 K, without spin–orbit coupling. The plasma frequency is Drude's, unscreened. All electrons are taken to have one mean free path λ, which isn't calculated. Correlations that make electrons heavier are left out."], "values": {"plasma_frequency_eV": 7.22, "rms_fermi_velocity_1e5_m_per_s": 5.56, "resistivity_times_mean_free_path_1e-16_ohm_m2": 5.84, "lowest_plasma_frequency_eV": 7.16, "highest_plasma_frequency_eV": 7.32, "resistivity_times_mean_free_path_along_best_axis_1e-16_ohm_m2": 5.7, "resistivity_times_mean_free_path_along_worst_axis_1e-16_ohm_m2": 5.91}, "structure": {"cell": {"a": 3.881, "c": 3.878}, "sites": [["Nb", "1a", 0, 0, 0], ["Ru", "2e", 0, 0.5, 0.5], ["Ir", "1c", 0.5, 0.5, 0]], "relaxed_in": "r²SCAN", "starting_structure": "a calculated one from the Open Quantum Materials Database"}, "ground_state": {"method": "r²SCAN", "program": "dft", "energy_above_hull_meV_per_atom": 7, "magnetic_order": "none"}, "notes_on_the_results": {"notes": ["The plasma frequency is 7.16 eV in the ab plane and 7.32 along c, with a root mean square of 7.22. On their own k-mesh, these sums have 0.94 states per eV and atom at the Fermi level.", "The resistivity times λ is 5.91 × 10⁻¹⁶ Ω m² in the ab plane and 5.70 along c, with a harmonic mean of 5.84."]}, "run_times": {"this_property": ["r²SCAN single point with band energies, 5 runs (4 atoms, 686 k-points): from 9 s (bands at 128 k-points) to 19 s (bands at 765 k-points) on 4 vCPUs (AMD EPYC), summing to 61 s.", "BoltzTraP2, band interpolation and Boltzmann transport, 3 runs (4 atoms, 7 bands): from 13 s (128 irreducible k-points) to 17 s (765 irreducible k-points) on 4 vCPUs (AMD EPYC), summing to 44 s.", "Together these used 7.0 vCPU-minutes."]}}